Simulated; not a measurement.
{"formula": "TiPtGa", "space_group": "P6_3/mmc", "property": "pair of antisites", "of": {"defect": "two of Ga, Pt and Ti on each other's sites", "charge": 0}, "method": {"name": "r²SCAN supercell, relaxed in a fixed cell", "program": "dft", "known_error": "It wasn't checked against measurement; in our tests larger cells changed it by up to 0.52 eV, and may change it by more where the two atoms aren't neighbours or leave their sites."}, "notes": ["The values leave out spin–orbit coupling.", "The remaining notes are on the crystal's structure and ground state.", "A real form can lie above another if it is made at high pressure or temperature. DFT can also misrank two forms, as r²SCAN puts rutile above anatase, and hcp Co above bcc."], "caution": "Some of these results are doubtful; see the notes after them.", "structure": {"cell": {"a": 4.365, "c": 5.558}, "sites": [["Ti", "2a", 0, 0, 0], ["Pt", "2c", "1/3", "2/3", 0.25], ["Ga", "2d", "1/3", "2/3", 0.75]], "relaxed_in": "r²SCAN", "starting_structure": "a calculated one from the Materials Project"}, "values": {"energy_to_exchange_two_nearby_atoms_eV": null}, "ground_state": {"method": "r²SCAN", "program": "dft", "energy_above_hull_meV_per_atom": 17, "magnetic_order": "antiferromagnetic"}, "notes_on_the_results": {"notes": ["Those differ slightly, which adds to the error of any difference between the runs, and can by itself fail a check.", "Its energy isn't settled. The relaxation of its likeliest form didn't finish, and that may lie lower than the rest. It changes the moments of atoms over 5.2 Å away by up to 0.6 μB, so the supercell has left the crystal's magnetic state. In a supercell of 84 atoms that repeats every 11.5 Å, the calculation gave 0.95 eV for the exchange of Ga–Pt (2.52 Å). The cell's net moment changed by 1.29 μB. A lone swap's energy in this crystal may be very different, so nothing here counts as a value. A learned potential (PET-OMat) gave DFT its first guess.", "The remaining notes are on the crystal's structure and ground state.", "The crystal lies 17 meV per atom above another structure of this formula, one built by analogy with a form of HfPtGa, in space group P-62c.", "DFT often gives a metal weak moments that the real one lacks, so this one's may not be real.", "In its magnetic order, a distortion shifts atoms by up to 0.02 Å, which is averaged out in the structure that is given."]}, "run_times": {"this_property": ["The learned potential PET-OMat, relaxations of a supercell with an antisite pair (84 atoms, 8 defect positions): 30 s on 16 vCPUs (Intel Xeon).", "r²SCAN relaxation in a fixed cell, unfinished (84 atoms, 18 k-points, spin-polarised): 5.0 h on 16 vCPUs (Intel Xeon).", "r²SCAN relaxation in a fixed cell, with its SCF unconverged, 3 runs (84 atoms, 18 k-points, spin-polarised): from 1.8 h to 3.2 h on 16 vCPUs (Intel Xeon), summing to 7.9 h.", "r²SCAN relaxation in a fixed cell (84 atoms, 18 k-points, spin-polarised, 10 steps): 4.4 h on 32 vCPUs (AMD EPYC).", "r²SCAN single point, 6 runs (spin-polarised): from 36 s (12 atoms, 126 k-points) to 8.8 min (84 atoms, 18 k-points) on 16 vCPUs (Intel Xeon), summing to 34 min.", "r²SCAN single point, 2 runs (84 atoms, 120 k-points, spin-polarised): 13 to 18 min each on 32 vCPUs (Intel Xeon).", "r²SCAN relaxation in a fixed cell, 2 runs (84 atoms, 18 k-points, spin-polarised): 8.0 min (4 steps) and 9.8 min (6 steps) on 16 vCPUs (Intel Xeon).", "r²SCAN relaxation in a fixed cell, out of memory (84 atoms, 18 k-points, spin-polarised): 7 s on 32 vCPUs (Intel Xeon).", "Together these used 377 vCPU-hours.", "Its runs, timed or not, include those on the perfect crystal."]}}